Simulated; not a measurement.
{"title": "HF turning OH into H₂O, with H₂O as the proton's relay, on amorphous Al₂O₃ with 7.2 OH per nm²", "sort": "an anion's removal by an acid", "process": "chemical etching, by neutral molecules or atoms in a vacuum, with no ions, light or solvent", "equation": "*Al + *OH + HF(g) + H₂O(g) → *Al–F + H₂O(g) + H₂O(g)", "notation": "A star marks an atom that is bound to the rest of the solid, a dot a dangling bond, and (g) one molecule or atom in the gas.", "surface": "amorphous Al₂O₃ with 7.2 OH per nm².", "molecules": ["HF, hydrogen fluoride", "H₂O, water"], "series": [{"series": "A molecule parts over two of the surface's atoms (the proton's relay: H₂O; the surface: amorphous Al₂O₃ with 7.2 OH per nm²; the atoms to which its halves are drawn: Al and OH)", "what_changes": "the etchant", "here": "HF"}, {"series": "A molecule parts over two of the surface's atoms (the etchant: HF; the surface: amorphous Al₂O₃ with 7.2 OH per nm²; the atoms to which its halves are drawn: Al and OH)", "what_changes": "the proton's relay", "here": "H₂O"}, {"series": "A molecule parts over two of the surface's atoms (the etchant: HF; the proton's relay: H₂O; the atoms to which its halves are drawn: a cation and OH)", "what_changes": "the surface and its site", "here": "amorphous Al₂O₃ with 7.2 OH per nm²; Al and OH"}], "method": {"slab": "The slab was cut from a glass that the learned potential PET-MAD-S 1.6 quenched from the melt, and that r²SCAN+rVV10 relaxed to zero stress. Its lower part is held, and carries three split water molecules. That potential placed the water, and annealed the slab, and r²SCAN+rVV10 then chose among several forms. For this record DFT relaxed all but the 52 held atoms of the slab's 111 (Al₃₆H₁₄O₆₁), in a periodic cell of 10.36 by 10.70 Å at 90° (1.11 nm²) that is 27.5 Å high.", "dft": "Plane-wave PAW DFT, with a cutoff of 570 eV (around which the plane waves fade out), the Γ point alone, Gaussian smearing of 0.01 eV and a dipole correction. Each gas is one molecule in a box, at the same cutoff. Structures were converged on r²SCAN+rVV10's own forces, to 0.03 eV/Å unless a doubt says otherwise, by our optimiser, in which a learned potential only chooses the next point. Each energy is then a single point with a search for lower electronic states, magnetic ones included. The values in HSE06-D3(BJ), rev-vdW-DF2, RPBE and ωB97M-V are such single points on r²SCAN+rVV10's structures, and not those methods' own minima or saddles. RPBE has no dispersion term, so can put a state that dispersion binds, as it does a large adsorbed molecule, far too high.", "search": "Paths were searched with the potential PET-MAD (PET-MAD-S 1.6, learned from r²SCAN without spin), with D3(BJ) added. From 16 choices of reacting atoms it relaxed 179 poses with the bonds half made, tried to climb from 26 of them to saddles, and drove the bonds from 16 other starts, and found 31 paths, repeats included. The choices were of these sorts: over two bonded atoms; over two atoms that aren't bonded. 4 of the lowest paths were then tried in DFT. Each saddle has a negative curvature in DFT, and was followed down on both sides. A lower path, or another reaction altogether, may exist. Any barrier between the gas and the path's start wasn't searched for in DFT. Beside those counts, a second search from 40 new starts, with another learned potential, offered DFT two further paths. The path that is given came from it. The lowest product was also sought by a second search, from new starts.", "zero_point_terms": "They are harmonic, from the vibrations of 12 atoms at and around the reacting bonds, with all the others held.", "warnings": "The optimiser's points go through the program's interface for dynamics, which can warn of a trajectory's energy whenever the search jumps to an unrelated structure. A real change of electronic state at a given structure shows against its single point, and is then listed as a doubt."}, "known_errors": ["This sort of step hasn't been checked against measurements. Where 17 saddles from the same search were set against experiments, mostly for small molecules on silicon and metals, r²SCAN+rVV10's energy from the gas was off by 0.38 eV on average (70% of their mean size), and too low in 16.", "In a random 44 steps with a whole barrier, a harder search from another seed moved that by a mean 0.04 eV (3%), and lowered no highest saddle by over 0.05 eV, but in two it found only a barrier 0.3 or 0.5 eV (5 or 48%) higher. Of eight with a partial or stray path, it lowered one by 1.05 eV (75% of those barriers' mean). Of 11 with no barrier, it gave a saddle in one. ", "Energies are electronic ones, extrapolated to no smearing, with no zero-point, thermal or entropy terms and no spin–orbit coupling. They hold for this slab and coverage, and the slab's size wasn't varied for this case."], "doubts": ["This is one patch of 1.1 nm² of one glass, whose sites differ from each other and from other patches'.", "Some of these results are doubtful; see the notes after them."], "reacting_bonds": {"mechanism_searched": "The molecule's F goes to Al. Its H goes to OH, which leaves as H₂O. The proton goes by way of H₂O, which takes it and gives up one of its own.", "site_and_mechanism": "over two bonded atoms", "bonds_to_form": ["Al84–F112", "O114–H113", "O103–H115"], "bonds_to_break": ["F112–H113", "O114–H115"], "bonds_free_to_break_or_stay": ["O103–Al84"]}, "outcome": "One saddle was found on the path. The step's largest rise is from the path's end to the products apart.", "values": [{"quantity": "barrier", "definition": "The energy of the saddle less that of the adsorbed complex. The path itself starts 0.28 eV above the latter, and no barrier between those two was calculated.", "eV": {"r²SCAN+rVV10": 0.48, "HSE06-D3(BJ)": 0.48, "rev-vdW-DF2": 0.51, "RPBE": 0.36, "ωB97M-V": 0.44}, "agreement": "The slab's 4 methods with dispersion span 0.07 eV, or 15% of r²SCAN+rVV10's value.", "zero_point_term_to_add_eV": {"r²SCAN+rVV10": 0.03}}, {"quantity": "saddle's energy from the gas", "definition": "The energy of the saddle less that of the reactants apart. It's negative where the saddle lies below the gas's level.", "eV": {"r²SCAN+rVV10": -1.18, "HSE06-D3(BJ)": -1.02, "rev-vdW-DF2": -1.0, "RPBE": -0.37, "ωB97M-V": -0.99}, "agreement": "The slab's 4 methods with dispersion agree on the sign, and span 0.19 eV, or 16% of r²SCAN+rVV10's value. RPBE, without dispersion, has the same sign as r²SCAN+rVV10.", "zero_point_term_to_add_eV": {"r²SCAN+rVV10": 0.22}}, {"quantity": "reverse barrier", "definition": "The energy of the saddle less that of the path's end.", "eV": {"r²SCAN+rVV10": 0.5, "HSE06-D3(BJ)": 0.45, "rev-vdW-DF2": 0.42, "RPBE": 0.28, "ωB97M-V": 0.45}, "agreement": "The slab's 4 methods with dispersion span 0.08 eV, or 16% of r²SCAN+rVV10's value.", "zero_point_term_to_add_eV": {"r²SCAN+rVV10": -0.05}}, {"quantity": "largest rise", "definition": "Each method's own largest rise from one state to a later one, between the reactants and the products, among the states that it calculated. In r²SCAN+rVV10 it's from the path's end to the products apart. In r²SCAN+rVV10 its surface after the step lies 0.21 eV above the lowest product found, so a better way to the gas may need up to that much less.", "eV": {"r²SCAN+rVV10": 1.15, "HSE06-D3(BJ)": 1.02, "rev-vdW-DF2": 1.02, "RPBE": 0.36, "ωB97M-V": 0.95}, "agreement": "The slab's 4 methods with dispersion span 0.20 eV, or 17% of r²SCAN+rVV10's value.", "zero_point_term_to_add_eV": {"r²SCAN+rVV10": -0.25}}, {"quantity": "adsorption energy", "definition": "The energy of the adsorbed complex less that of the reactants apart. It's negative where the gas binds, before it reacts. Only places near the reacting sites were searched.", "eV": {"HSE06-D3(BJ)": -1.5, "rev-vdW-DF2": -1.51, "RPBE": -0.73, "ωB97M-V": -1.43}, "zero_point_term_to_add_eV": {"r²SCAN+rVV10": 0.19}}, {"quantity": "reaction energy", "definition": "The energy of the products apart less that of the reactants apart. It's negative where the step releases energy. The surface after was relaxed from this path's end, and may not be in its lowest form.", "eV": {"r²SCAN+rVV10": -0.52, "HSE06-D3(BJ)": -0.48, "rev-vdW-DF2": -0.49, "RPBE": -0.57, "ωB97M-V": -0.5}, "agreement": "The slab's 4 methods with dispersion agree on the sign, and span 0.04 eV, or 8% of r²SCAN+rVV10's value. RPBE, without dispersion, has the same sign as r²SCAN+rVV10.", "zero_point_term_to_add_eV": {"r²SCAN+rVV10": 0.02}}, {"quantity": "reaction energy to the lowest product found", "definition": "The same equation's energy, to the lowest product of a separate search over sites and conformers, which a learned potential proposed and DFT relaxed. No path to that product was calculated. This case's series take this value. Its route or site: over two bonded atoms. In it Al73 is bonded to F112, O76, O57, O82 and O85; F112 is bonded to Al73.", "eV": {"r²SCAN+rVV10": -0.73, "HSE06-D3(BJ)": -0.69, "rev-vdW-DF2": -0.68, "RPBE": -0.76, "ωB97M-V": -0.7}, "agreement": "The slab's 4 methods with dispersion agree on the sign, and span 0.05 eV, or 7% of r²SCAN+rVV10's value. RPBE, without dispersion, has the same sign as r²SCAN+rVV10."}, {"quantity": "reaction energy before anything leaves", "definition": "The energy of the path's end less that of the reactants apart.", "eV": {"r²SCAN+rVV10": -1.67, "HSE06-D3(BJ)": -1.47, "rev-vdW-DF2": -1.42, "RPBE": -0.64, "ωB97M-V": -1.45}, "agreement": "The slab's 4 methods with dispersion agree on the sign, and span 0.25 eV, or 15% of r²SCAN+rVV10's value. RPBE, without dispersion, has the same sign as r²SCAN+rVV10.", "zero_point_term_to_add_eV": {"r²SCAN+rVV10": 0.27}}, {"quantity": "desorption energy of what leaves", "definition": "The energy of the products apart less that of the path's end. It includes the surface's relaxation afterwards, and no barrier to it was searched for. In r²SCAN+rVV10 its surface after the step lies 0.21 eV above the lowest product found, so a better way to the gas may need up to that much less.", "eV": {"r²SCAN+rVV10": 1.15, "HSE06-D3(BJ)": 0.99, "rev-vdW-DF2": 0.94, "RPBE": 0.07, "ωB97M-V": 0.95}, "agreement": "The slab's 4 methods with dispersion agree on the sign, and span 0.21 eV, or 18% of r²SCAN+rVV10's value. RPBE, without dispersion, has the same sign as r²SCAN+rVV10.", "zero_point_term_to_add_eV": {"r²SCAN+rVV10": -0.25}}], "rate_constants": {"about": "log₁₀ of rates in s⁻¹ over one saddle at one site, by harmonic transition-state theory. Each takes its method's energies, and r²SCAN+rVV10's quantum vibrations of the atoms that the zero-point terms cover, with those under 50 cm⁻¹ raised to that. The spread is that of the methods with dispersion. It isn't the whole error, since tunnelling, other paths, anharmonic motion and the other atoms' entropy are left out. None is given where a barrier is too low for the theory, or from a molecule that the method binds by under 3kT. They haven't been checked against measurements, and aren't rates of growth or etching.", "tables": [{"of": "From the adsorbed complex over the saddle. The molecule can desorb instead, so this doesn't rank gases by how readily they react. The products lie above this saddle, so the whole step can be far slower.", "rates": [{"celsius": 25, "log10_per_second": {"r²SCAN+rVV10": 3.7, "HSE06-D3(BJ)": 3.7, "rev-vdW-DF2": 3.3, "RPBE": 5.8, "ωB97M-V": 4.5}, "spread_in_decades": 1.2}, {"celsius": 250, "log10_per_second": {"r²SCAN+rVV10": 7.5, "HSE06-D3(BJ)": 7.5, "rev-vdW-DF2": 7.2, "RPBE": 8.7, "ωB97M-V": 7.9}, "spread_in_decades": 0.7}, {"celsius": 600, "log10_per_second": {"r²SCAN+rVV10": 9.5, "HSE06-D3(BJ)": 9.5, "rev-vdW-DF2": 9.3, "RPBE": 10.2, "ωB97M-V": 9.7}, "spread_in_decades": 0.4}]}, {"of": "Backwards from the path's end over the saddle. The molecule can desorb instead, so this doesn't rank gases by how readily they react.", "rates": [{"celsius": 25, "log10_per_second": {"r²SCAN+rVV10": 5.3, "HSE06-D3(BJ)": 6.0, "rev-vdW-DF2": 6.5, "RPBE": null, "ωB97M-V": 6.0}, "spread_in_decades": 1.2}, {"celsius": 250, "log10_per_second": {"r²SCAN+rVV10": 8.7, "HSE06-D3(BJ)": 9.1, "rev-vdW-DF2": 9.4, "RPBE": null, "ωB97M-V": 9.1}, "spread_in_decades": 0.7}, {"celsius": 600, "log10_per_second": {"r²SCAN+rVV10": 10.6, "HSE06-D3(BJ)": 10.8, "rev-vdW-DF2": 11.0, "RPBE": null, "ωB97M-V": 10.8}, "spread_in_decades": 0.4}]}]}, "notes": ["In the potential, 2 of the 31 paths that were found reached the product with no saddle.", "DFT's first path had no barrier, and ended on the surface, before anything left, at -1.81 eV from the reactants apart in r²SCAN+rVV10. It then tried the proposed paths whose products the potential put lower. This record gives the second path. The first's reaction energy, with any further reactions, is -0.01 eV."], "states": {"about": "All of these are r²SCAN+rVV10's, unless a key names another method. An atom's number is its place in the cell, and a bonded neighbour is any atom within about 1.3 times the sum of the covalent radii, which at a saddle can be a mere contact. Energies count from the surface before the step, with any arriving gas far away. An imaginary wavenumber is from DFT's curvature along a direction that the optimiser's model gave, so its size is a lower limit. Stiff vibrations are the harmonic ones above 1300 cm⁻¹, of the atoms around the reacting bonds alone. A slab's gap and edges are those of the whole thin slab at its k-points, surface states and underside included, so they aren't the material's own. Where a molecule has no bound empty level, its LUMO is a state of its box. The dipole is the whole cell's, and is positive where its positive end is on top.", "in_order": [{"state": "the surface before the step", "is": "a minimum", "lengths_Å": {"O103–Al84": 1.74}, "stiff_vibrations_per_cm": [3880, 3900], "bonded_neighbours_Å": {"Al84": "O103 1.74, O77 1.76, O87 1.79, O100 1.83", "O103": "H104 0.96, Al84 1.74"}, "bader_charges_e": {"Al84": 2.58, "O103": -1.43}, "gap_eV": {"r²SCAN+rVV10": 4.59, "HSE06-D3(BJ)": 5.68}, "band_edges_from_the_vacuum_eV": {"r²SCAN+rVV10": {"highest_filled": -6.72, "lowest_empty": -2.14}, "HSE06-D3(BJ)": {"highest_filled": -7.6, "lowest_empty": -1.92}}, "dipole_e_Å": -0.24}, {"state": "the first arriving gas", "is": "a molecule of HF", "lengths_Å": {"F112–H113": 0.92}, "stiff_vibrations_per_cm": [4095], "bonded_neighbours_Å": {"F112": "H113 0.92", "H113": "F112 0.92"}, "bader_charges_e": {"F112": -0.72, "H113": 0.72}, "homo_lumo_gap_eV": {"r²SCAN+rVV10": 9.73, "HSE06-D3(BJ)": 10.74}}, {"state": "the second arriving gas", "is": "a molecule of H₂O", "lengths_Å": {"O114–H115": 0.96}, "stiff_vibrations_per_cm": [1643, 3811, 3912], "bonded_neighbours_Å": {"O114": "H115 0.96, H116 0.96", "H115": "O114 0.96"}, "bader_charges_e": {"O114": -1.14, "H115": 0.57}, "homo_lumo_gap_eV": {"r²SCAN+rVV10": 7.22, "HSE06-D3(BJ)": 7.97}}, {"state": "the adsorbed complex", "is": "a minimum off the path, the lowest that was found with the gas whole, which may lie at another site", "lengths_Å": {"O114–H113": 1.38, "F112–H113": 1.02, "O114–H115": 1.02, "H115–O106": 1.54, "F112–H105": 1.77}, "stiff_vibrations_per_cm": [1311, 1685, 2229, 2752, 3710, 3844, 3903], "bonded_neighbours_Å": {"H105": "O82 0.98", "O106": "H107 0.96, Al75 1.76", "F112": "H113 1.02", "H113": "F112 1.02", "O114": "H116 0.96, H115 1.02", "H115": "O114 1.02"}, "bader_charges_e": {"H105": 0.64, "O106": -1.4, "F112": -0.79, "H113": 0.72, "O114": -1.22, "H115": 0.66, "sum over the atoms from the gas": -0.04}, "gap_eV": {"r²SCAN+rVV10": 4.57, "HSE06-D3(BJ)": 5.68}, "dipole_e_Å": -0.2}, {"state": "the path's start", "is": "a minimum", "energy_eV": -1.38, "lengths_Å": {"Al84–F112": 3.83, "O114–H113": 1.41, "O103–H115": 2.08, "F112–H113": 1.01, "O114–H115": 0.97, "O103–Al84": 1.75}}, {"state": "the saddle", "is": "a saddle", "energy_eV": -1.18, "lengths_Å": {"Al84–F112": 2.63, "O114–H113": 1.44, "O103–H115": 2.01, "F112–H113": 1.01, "O114–H115": 0.97, "O103–Al84": 1.76}, "angles_deg": {"H113–F112–Al84": 88, "O103–Al84–F112": 77, "F112–H113–O114": 169, "H115–O114–H113": 93, "O114–H115–O103": 136, "Al84–O103–H115": 104}, "imaginary_wavenumber_per_cm": 72, "stiff_vibrations_per_cm": [1697, 2464, 3308, 3640, 3782, 3847], "bonded_neighbours_Å": {"Al84": "O103 1.76, O87 1.79, O77 1.79, O100 1.82", "O103": "H104 0.96, Al84 1.76", "F112": "H113 1.01", "H113": "F112 1.01", "O114": "H115 0.97, H116 0.99", "H115": "O114 0.97"}, "bader_charges_e": {"Al84": 2.58, "O103": -1.4, "F112": -0.8, "H113": 0.72, "O114": -1.22, "H115": 0.61}, "gap_eV": {"r²SCAN+rVV10": 4.6, "HSE06-D3(BJ)": 5.69}, "dipole_e_Å": -0.56}, {"state": "the path's end", "is": "a minimum", "energy_eV": -1.67, "lengths_Å": {"Al84–F112": 1.73, "O114–H113": 0.97, "O103–H115": 1.05, "F112–H113": 2.17, "O114–H115": 1.49, "O103–Al84": 1.94}, "stiff_vibrations_per_cm": [1666, 1706, 2366, 3161, 3662, 3761, 3868], "bonded_neighbours_Å": {"Al84": "F112 1.73, O87 1.82, O100 1.87, O77 1.87, O103 1.94", "O103": "H104 0.97, H115 1.05, Al84 1.94", "F112": "Al84 1.73", "H113": "O114 0.97", "O114": "H113 0.97, H116 1.00", "H115": "O103 1.05"}, "bader_charges_e": {"Al84": 2.6, "O103": -1.33, "F112": -0.89, "H113": 0.6, "O114": -1.22, "H115": 0.66}, "gap_eV": {"r²SCAN+rVV10": 4.62, "HSE06-D3(BJ)": 5.7}, "dipole_e_Å": -0.4}, {"state": "the surface after the step", "is": "a minimum", "lengths_Å": {"Al84–F112": 1.68}, "stiff_vibrations_per_cm": [3895], "bonded_neighbours_Å": {"Al84": "F112 1.68, O77 1.75, O87 1.79, O100 1.82", "F112": "Al84 1.68"}, "bader_charges_e": {"Al84": 2.6, "F112": -0.89}, "gap_eV": {"r²SCAN+rVV10": 4.5, "HSE06-D3(BJ)": 5.61}, "band_edges_from_the_vacuum_eV": {"r²SCAN+rVV10": {"highest_filled": -6.95, "lowest_empty": -2.44}, "HSE06-D3(BJ)": {"highest_filled": -7.84, "lowest_empty": -2.23}}, "dipole_e_Å": -0.43}, {"state": "the first leaving gas", "is": "a molecule of H₂O", "lengths_Å": {"O103–H115": 0.96}, "stiff_vibrations_per_cm": [1642, 3810, 3913], "bonded_neighbours_Å": {"O103": "H115 0.96, H104 0.96", "H115": "O103 0.96"}, "bader_charges_e": {"O103": -1.14, "H115": 0.57}, "homo_lumo_gap_eV": {"r²SCAN+rVV10": 7.22, "HSE06-D3(BJ)": 7.97}}, {"state": "the second leaving gas", "is": "a molecule of H₂O", "lengths_Å": {"O114–H113": 0.96}, "stiff_vibrations_per_cm": [1643, 3811, 3914], "bonded_neighbours_Å": {"H113": "O114 0.96", "O114": "H113 0.96, H116 0.96"}, "bader_charges_e": {"H113": 0.57, "O114": -1.14}, "homo_lumo_gap_eV": {"r²SCAN+rVV10": 7.22, "HSE06-D3(BJ)": 7.97}}]}, "structures": {"about": "Positions in Å of the reacting groups and the atoms that hold them, with the vacuum along +z. The minima and saddles are r²SCAN+rVV10's. The slab is periodic in its plane, so two bonded atoms may be printed a cell apart.", "the path's start": "O77 9.32 11.61 14.90; Al84 8.00 10.69 15.62; O87 6.58 9.97 14.79; O100 7.44 12.30 16.24; O103 8.54 9.56 16.84; H104 9.50 9.59 16.95; F112 6.42 12.53 18.59; H113 7.30 12.12 18.90; O114 8.58 11.54 19.06; H115 8.53 10.71 18.57; H116 9.17 12.12 18.52", "the saddle": "O77 9.29 11.61 14.92; Al84 7.96 10.70 15.69; O87 6.59 9.97 14.79; O100 7.42 12.37 16.17; O103 8.76 9.50 16.70; H104 9.69 9.49 16.45; F112 6.44 10.66 17.84; H113 7.25 10.92 18.37; O114 8.56 11.20 18.91; H115 8.97 10.43 18.47; H116 9.00 11.97 18.48", "the path's end": "O77 9.24 11.62 14.99; Al84 7.85 10.76 15.90; O87 6.63 9.99 14.79; O100 7.36 12.55 16.11; O103 9.19 9.50 16.52; H104 9.97 9.49 15.94; F112 7.11 10.43 17.43; H113 8.69 10.88 18.84; O114 9.63 10.85 18.60; H115 9.47 9.95 17.42; H116 9.81 11.76 18.22"}, "notes_on_the_results": {"doubts": ["Another proposed path, which might be lower, came to nothing in DFT. A fragment took another site first."]}, "run_times": ["search for the step's paths with the learned potential PET-MAD and D3(BJ) (116 atoms): 3,582 s on 16 vCPUs (AMD EPYC).", "starts for a second search with the learned potential PET-MAD and D3(BJ) (116 atoms): 602 s on 8 vCPUs (AMD EPYC).", "searches for saddles and their ends with a learned potential, and not DFT (116 atoms): 260 s on one shared H100.", "single points on a second search's paths with the learned potential PET-MAD and D3(BJ) (116 atoms): 298 s on 4 vCPUs (AMD EPYC).", "r²SCAN+rVV10 relaxation, with the learned potential PET-MAD choosing the steps, 15 runs (110 to 116 atoms): 29 to 108 s each on 16 vCPUs (AMD EPYC, Intel Xeon).", "r²SCAN+rVV10 single point, with a search for lower electronic states, 20 runs (110 to 116 atoms): 34 to 146 s each on 16 vCPUs (AMD EPYC, Intel Xeon).", "r²SCAN+rVV10 relaxation of a molecule in the DFT code, with the learned potential PET-MAD choosing the steps, 6 runs (2 to 3 atoms): 11 to 28 s each on 8 vCPUs (AMD EPYC, Intel Xeon).", "r²SCAN+rVV10 single point of a molecule in the DFT code, with a search for lower electronic states, 6 runs (2 to 3 atoms): 12 to 21 s each on 8 vCPUs (AMD EPYC).", "r²SCAN+rVV10 search for saddles and their ends in the DFT code, with the learned potential PET-MAD choosing the steps, 2 runs (116 atoms): 164 to 1,870 s each on 16 vCPUs (AMD EPYC).", "search for the lowest product with the learned potential PET-MAD and D3(BJ), 2 runs (113 to 116 atoms): 374 to 738 s each on 16 vCPUs (AMD EPYC, Intel Xeon).", "first guesses at the step's saddles with the learned potential PET-MAD and D3(BJ) (113 atoms): 582 s on 16 vCPUs (AMD EPYC).", "relaxations with a learned potential, and not DFT (110 atoms): 34 s on one shared H100.", "checks of the proposed structures with the learned potential PET-MAD and D3(BJ) (113 atoms): 59 s on 8 vCPUs (AMD EPYC).", "relaxations with the learned potential PET-MAD and D3(BJ) (110 atoms): 89 s on 8 vCPUs (AMD EPYC).", "rev-vdW-DF2 single point, with a search for lower electronic states, 2 runs (110 to 111 atoms): 31 to 39 s each on 16 vCPUs (AMD EPYC).", "RPBE single point, with a search for lower electronic states, 2 runs (110 to 111 atoms): 19 to 32 s each on 16 vCPUs (AMD EPYC).", "HSE06-D3(BJ) single point, with a search for lower electronic states, 2 runs (110 to 111 atoms): 11 to 12 s each on one H200.", "ωB97M-V single point, with a search for lower electronic states, 2 runs (110 to 111 atoms): 18 to 22 s each on one H200.", "rev-vdW-DF2 single point of a molecule in the DFT code, with a search for lower electronic states, 6 runs (2 to 3 atoms): 9 to 33 s each on 8 vCPUs (AMD EPYC, Intel Xeon).", "RPBE single point of a molecule in the DFT code, with a search for lower electronic states, 6 runs (2 to 3 atoms): 6 to 9 s each on 8 vCPUs (AMD EPYC, Intel Xeon).", "HSE06-D3(BJ) single point of a molecule in the DFT code, with a search for lower electronic states, 6 runs (2 to 3 atoms): 10 to 20 s each on 8 vCPUs (AMD EPYC, Intel Xeon).", "ωB97M-V single point of a molecule in the DFT code, with a search for lower electronic states, 6 runs (2 to 3 atoms): 29 to 64 s each on 8 vCPUs (AMD EPYC, Intel Xeon).", "rev-vdW-DF2 single points on 3 structures in the DFT code, with a search for lower electronic states (116 atoms): 144 s on 16 vCPUs (Intel Xeon).", "RPBE single points on 3 structures in the DFT code, with a search for lower electronic states (116 atoms): 53 s on 16 vCPUs (AMD EPYC).", "HSE06-D3(BJ) single points on 3 structures in the DFT code, with a search for lower electronic states (116 atoms): 32 s on one H200.", "ωB97M-V single points on 3 structures in the DFT code, with a search for lower electronic states (116 atoms): 55 s on one H200.", "r²SCAN+rVV10 force constants by finite differences in the DFT code, 9 runs (110 to 116 atoms): 367 to 1,576 s each on 16 vCPUs (AMD EPYC, Intel Xeon).", "r²SCAN+rVV10 force constants by finite differences in the DFT code, 6 runs (2 to 3 atoms): 25 to 48 s each on 8 vCPUs (AMD EPYC).", "rev-vdW-DF2 single points on 4 structures in the DFT code, with a search for lower electronic states (116 atoms): 144 s on 16 vCPUs (AMD EPYC).", "RPBE single points on 4 structures in the DFT code, with a search for lower electronic states (116 atoms): 105 s on 16 vCPUs (AMD EPYC).", "HSE06-D3(BJ) single points on 4 structures in the DFT code, with a search for lower electronic states (116 atoms): 47 s on one H200.", "ωB97M-V single points on 4 structures in the DFT code, with a search for lower electronic states (116 atoms): 70 s on one H200."]}